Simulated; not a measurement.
{"formula": "HgZnTe2", "space_group": "Pmn2_1", "property": "Seebeck coefficient against doping and temperature", "of": {"carriers": "electrons"}, "method": {"name": "Boltzmann equation at a constant relaxation time, on r²SCAN's bands with spin–orbit coupling and without rVV10", "program": "The DFT code and BoltzTraP2 26.3.1", "known_error": "In our tests on 18 doped crystals with gaps under 1 eV in r²SCAN, it missed 76 measured coefficients by 24 μV/K in the median, and nine in ten by under 100. Our checks add no k-points between the lines that a note describes, so a value can occasionally be off by several times what they show, above all where many bands cross near an edge, as in a supercell."}, "notes": ["The undoped values hang on the gap, and the coefficient above all on the assumption that electrons and holes have the same relaxation time. At 300 K they hold only for a perfect crystal, since a real one's defects can outnumber so few carriers.", "Each mass is that of one parabolic band with as many electrons and the same conductivity or Seebeck coefficient. Those are of the electrons alone, and count the undoped crystal's own among them.", "The values without an axis are for grains of all orientations side by side.", "While one sign of carrier conducts, the coefficient depends on how the relaxation time changes with energy, and not on its length. The second set of values has scattering in proportion to the density of states, which in doped crystals missed measurements by more, nearly always falling short, and sometimes had the wrong sign.", "Doping only moves the Fermi level in the static crystal's bands, which is crude at 10²¹ per cm³. Phonon drag and polarons are left out, and whether the crystal can be so doped or so heated isn't calculated.", "The remaining notes are on the crystal's structure and ground state.", "The ground state's two gaps alone don't show whether spin–orbit coupling has inverted the bands.", "With spin–orbit coupling a gap in r²SCAN+rVV10 is usually too narrow, unless the bands are inverted, so it needn't be nearer the real one than the gap without."], "caution": "Some of these results are doubtful; see the notes after them.", "structure": {"cell": {"a": 4.439, "b": 8.916, "c": 6.302}, "sites": [["Hg", "2a", 0, 0.1388, 0], ["Zn", "2a", 0, 0.6185, -0.0003], ["Te", "2a", 0, 0.3907, 0.2679], ["Te", "2a", 0, 0.8652, 0.2264]], "relaxed_in": "r²SCAN+rVV10", "starting_structure": "a calculated one from the Alexandria database"}, "values": {"net_doping_per_cm3": [1e+18, 1e+19, 1e+20, 1e+21], "seebeck_coefficient_microvolt_per_K": {"300 K": [null, -42, null, null], "600 K": [-202, -84, null, null], "900 K": [-171, -124, null, null]}, "seebeck_coefficient_with_scattering_by_density_of_states_microvolt_per_K": {"300 K": [null, -5, null, null], "600 K": [null, -18, null, null], "900 K": [null, -40, null, null]}, "seebeck_coefficient_by_axis_microvolt_per_K": {"a": {"300 K": [-121, -41, null, null], "600 K": [-197, -82, null, null], "900 K": [-146, -121, null, null]}, "b": {"300 K": [null, -43, null, null], "600 K": [null, -85, null, null], "900 K": [-194, -127, null, null]}, "c": {"300 K": [-123, -43, null, null], "600 K": [-203, -85, null, null], "900 K": [-173, -125, null, null]}}, "conductivity_over_relaxation_time_1e18_per_ohm_m_s": {"300 K": [0.49, 3.0, null, null], "600 K": [0.43, 2.8, null, null], "900 K": [0.66, 2.6, null, null]}, "conductivity_over_relaxation_time_by_axis_1e18_per_ohm_m_s": {"a": {"300 K": [0.51, 3.0, null, null], "600 K": [0.44, 2.8, null, null], "900 K": [0.68, 2.6, null, null]}, "b": {"300 K": [null, 3.2, null, null], "600 K": [null, 3.0, null, null], "900 K": [0.67, 2.8, null, null]}, "c": {"300 K": [0.45, 2.8, null, null], "600 K": [0.39, 2.6, null, null], "900 K": [0.61, 2.4, null, null]}}, "undoped_seebeck_coefficient_microvolt_per_K": {"300 K": -416, "600 K": -212, "900 K": -144}, "undoped_seebeck_coefficient_with_scattering_by_density_of_states_microvolt_per_K": {"300 K": -518, "600 K": -248, "900 K": -164}, "undoped_seebeck_coefficient_by_axis_microvolt_per_K": {"a": {"300 K": null, "600 K": -166, "900 K": -103}, "b": {"300 K": null, "600 K": null, "900 K": -186}, "c": {"300 K": null, "600 K": -217, "900 K": -146}}, "undoped_conductivity_over_relaxation_time_1e18_per_ohm_m_s": {"300 K": null, "600 K": 0.11, "900 K": 0.51}, "undoped_conductivity_over_relaxation_time_by_axis_1e18_per_ohm_m_s": {"a": {"300 K": null, "600 K": 0.12, "900 K": 0.55}, "b": {"300 K": null, "600 K": null, "900 K": 0.51}, "c": {"300 K": null, "600 K": 0.1, "900 K": 0.47}}, "undoped_carriers_of_each_sign_per_cm3": {"300 K": 2800000000000000.0, "600 K": 2.2e+17, "900 K": 1.3e+18}, "fermi_level_above_the_conduction_band_bottom_eV": {"300 K": [0.07, 0.26, null, null], "600 K": [0.03, 0.24, null, null], "900 K": [0.02, 0.21, null, null]}, "conductivity_mass_in_electron_masses": {"300 K": [0.058, 0.095, null, null], "600 K": [0.069, 0.1, null, null], "900 K": [0.086, 0.11, null, null]}, "seebeck_mass_in_electron_masses": {"300 K": [null, 0.066, null, null], "600 K": [0.052, 0.069, null, null], "900 K": [0.061, 0.075, null, null]}, "highest_power_factor_over_relaxation_time_1e10_W_per_m_K2_s": {"300 K": null, "600 K": 2.1, "900 K": 5.0}, "doping_at_that_power_factor_per_cm3": {"300 K": null, "600 K": 4e+18, "900 K": 6e+19}, "seebeck_coefficient_at_that_power_factor_microvolt_per_K": {"300 K": null, "600 K": -123, "900 K": -76}, "with_a_coefficient_of_at_least_100_microvolt_per_K": {"highest_power_factor_over_relaxation_time_1e10_W_per_m_K2_s": {"900 K": 4.1}, "doping_at_that_power_factor_per_cm3": {"900 K": 2e+19}, "seebeck_coefficient_at_that_power_factor_microvolt_per_K": {"900 K": -101}}, "gap_of_these_bands_eV": 0.31}, "ground_state": {"method": "r²SCAN+rVV10", "program": "dft", "energy_above_hull_meV_per_atom": 8, "magnetic_order": "none"}, "notes_on_the_results": {"notes": ["The undoped crystal's own electrons and holes change the coefficient by 10 μV/K or more up to 10¹⁸ per cm³ at 900 K, and the second set's often at heavier doping and lower temperature too. Those values hang on the gap, and on giving electrons and holes the same relaxation time. r²SCAN usually makes a gap too narrow. HSE06 gives these bands a gap of 0.69 eV.", "The bands have a gap of 0.31 eV, against a gap of 0.52 eV without spin–orbit coupling.", "Within 0.3 eV of their bottom, the conduction bands have minima at Γ (one valley).", "The sums count the calculated bands' states within 1.2 eV of the band edges, with BoltzTraP2's limit on the Fermi function's argument (fd._FD_XMAX) set to 60. For the second set, our script finds the mean squared velocity at each energy in bins of 0.005 meV, on up to eight randomly shifted k-meshes.", "BoltzTraP2 interpolated the bands from 536 k-points that symmetry leaves distinct, and misses further points near the edges by about 2 meV. The crystal's lattice planes lie up to 8.9 Å apart, so each k-point near a band edge was put on a line of 12 across the zone, at right angles to those planes. As a check, the sums were repeated with lines of half as many, and with a Fourier series that is smoother from one line to the next, each time with other random shifts. That changes the given tables of Seebeck coefficients and conductivities by 5% or less, with a coefficient's size taken as at least 86 μV/K and at most 500. Any that it changes by over 5%, or doesn't give, is null, as is an axis's coefficient wherever its conductivity is. So is any mass or power factor that rests on one, or itself changes by over 10%, or whose best doping isn't settled.", "A Seebeck coefficient is also null where the Fermi level would lie over 0.5 eV beyond the gap, which wasn't calculated.", "The highest power factor is sought among the dopings of 10¹⁷ to 10²¹ per cm³ that give the coefficient the carriers' own sign, and leave the Fermi level within 0.5 eV of the gap. At 900 K it is still rising at one of those limits. At 900 K its coefficient is under 100 μV/K in size, so the carriers' own conduction of heat would leave a poor thermoelectric.", "The remaining notes are on the crystal's structure and ground state.", "Another structure of this formula, one built by analogy in space group I-42d, lies 6 meV per atom below the crystal.", "In r²SCAN+rVV10, a gap as narrow as this crystal's is often half the real one, or less."]}, "run_times": {"this_property": ["r²SCAN single point, 2 runs (8 atoms): 8 s (36 k-points) and 16 s (144 k-points) on 4 vCPUs (AMD EPYC).", "r²SCAN single point with band energies (8 atoms, 96 k-points, bands at 126 k-points): 16 s on 16 vCPUs (AMD EPYC).", "r²SCAN single point with band energies (8 atoms, 96 k-points, bands at 4 k-points): 15 s on 4 vCPUs (AMD EPYC).", "r²SCAN+SOC single point with band energies, 4 runs (8 atoms, 80 k-points): from 12 s (bands at 30 k-points) to 73 s (bands at 118 k-points) on 16 vCPUs, summing to 2.7 min.", "r²SCAN+SOC single point with band energies, 2 runs (8 atoms, 80 k-points): 4.8 min (bands at 152 k-points) and 5.2 min (bands at 153 k-points) on 4 vCPUs (Intel Xeon).", "BoltzTraP2, band interpolation and Boltzmann transport, 3 runs (8 atoms, 12 bands): from 16 s (536 irreducible k-points) to 21 s (447 irreducible k-points) on 4 vCPUs (Intel Xeon), summing to 58 s.", "BoltzTraP2, band interpolation and search for valleys (8 atoms, 12 bands, 237 irreducible k-points): 9 s on 4 vCPUs (AMD EPYC).", "Together these used 95 vCPU-minutes."]}}